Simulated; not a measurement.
{"formula": "Ti2CoZn2", "space_group": "I4/mmm", "property": "plasma frequency and Fermi velocity", "method": {"name": "r²SCAN", "program": "The DFT code and BoltzTraP2 26.3.1", "known_error": "In our tests on 28 metals, its plasma frequencies missed the measured ones by 13% in the median and were mostly too high, most of all in the magnets Fe and FeSn, at 1.7 and 2.6 times the measured."}, "notes": ["BoltzTraP2 interpolated the bands from 3127 irreducible k-points. The sums over the Fermi surface are at 300 K, without spin–orbit coupling. The plasma frequency is Drude's, unscreened. All electrons are taken to have one mean free path λ, which isn't calculated. Correlations that make electrons heavier are left out.", "These are the figures of the magnetic order that is given, and can change much with that order.", "The remaining notes are on the crystal's structure and ground state.", "r²SCAN puts the magnetic metals Cr, Fe and Co too low in energy beside many of their compounds, so one that has been made can seem unstable, most of all where that element is among its competing phases.", "r²SCAN can give a metal moments that are too large, or that the real one lacks, and can choose the wrong order."], "caution": "The crystal's structure or ground state is in some doubt; see the notes after the results.", "values": {"plasma_frequency_eV": 3.13, "rms_fermi_velocity_1e5_m_per_s": 2.97, "resistivity_times_mean_free_path_1e-16_ohm_m2": 17.6, "lowest_plasma_frequency_eV": 1.98, "highest_plasma_frequency_eV": 3.56, "resistivity_times_mean_free_path_along_best_axis_1e-16_ohm_m2": 14.3, "resistivity_times_mean_free_path_along_worst_axis_1e-16_ohm_m2": 33.0, "spin_polarisation_of_current_percent": -19}, "structure": {"cell": {"a": 2.897, "c": 17.085}, "sites": [["Ti", "4e", 0, 0, 0.4084], ["Co", "2a", 0, 0, 0], ["Zn", "4e", 0, 0, 0.2028]], "relaxed_in": "r²SCAN", "starting_structure": "a calculated one from the Alexandria database"}, "ground_state": {"method": "r²SCAN", "program": "dft", "energy_above_hull_meV_per_atom": 117, "magnetic_order": "ferrimagnetic"}, "notes_on_the_results": {"notes": ["The plasma frequency is 3.56 eV in the ab plane and 1.98 along c, with a root mean square of 3.13.", "The resistivity times λ is 14.3 × 10⁻¹⁶ Ω m² in the ab plane and 33.0 along c, with a harmonic mean of 17.6.", "The mean plasma frequency is 1.99 eV for the majority spin and 2.41 eV for the minority spin, which add in squares. In these sums the two spins have 0.32 and 0.29 states per eV and atom, with root-mean-square velocities of 2.62 and 3.29 × 10⁵ m/s. With one relaxation time, the current's spin polarisation is 19%, in favour of the minority spin.", "The remaining notes are on the crystal's structure and ground state.", "In its magnetic order, a distortion strains the crystal by up to 1.0% and shifts atoms by up to 0.03 Å, which is averaged out in the structure that is given."]}, "run_times": {"this_property": ["r²SCAN single point with band energies, 11 runs (10 atoms, 720 k-points, spin-polarised): from 33 s to 93 s (both of those: bands at 320 k-points) on 16 vCPUs, summing to 12 min.", "BoltzTraP2, band interpolation and Boltzmann transport, 4 runs (10 atoms, 15 bands): from 9 s (153 irreducible k-points) to 69 s (3,127 irreducible k-points) on 4 vCPUs (AMD EPYC), summing to 1.7 min.", "Together these used 3.2 vCPU-hours."]}}